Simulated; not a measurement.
{"formula": "CaLaAl2", "space_group": "Amm2", "property": "Bader charges", "method": {"name": "r²SCAN, with Bader's analysis of the density", "program": "our DFT code", "known_error": "In our tests on over 100 crystals, our DFT code's and VASP's mean charges of an element differed by 0.01 e in the median, and by about 0.3 e at most, in perchlorates, where our DFT code's match a calculation with all the electrons."}, "notes": ["A Bader charge is not an oxidation state: in a salt it's usually smaller, and in an alloy it also counts how the atoms share the space.", "Our own script averages the atoms' charges, and gives any maximum of the density on a bond between two like atoms of a non-metal or metalloid to those atoms.", "Electrons between the atoms, as in an electride, count as an atom's unless the density has a maximum there."], "caution": "The crystal's structure or ground state is in some doubt; see the notes after the results.", "structure": {"cell": {"a": 4.39, "b": 4.614, "c": 11.593}, "sites": [["Ca", "2a", 0, 0, 0], ["La", "2b", 0.5, 0, 0.2806], ["Al", "2a", 0, 0, 0.7047], ["Al", "2b", 0.5, 0, 0.5739]], "relaxed_in": "r²SCAN", "starting_structure": "a calculated one from the Alexandria database"}, "values": {"mean_charges_e": {"Ca": 1.34, "La": 1.2, "Al": -1.27}, "mean_basin_volumes_Å3": {"Ca": 16.6, "La": 28.9, "Al": 36.0}}, "ground_state": {"method": "r²SCAN", "program": "our DFT code", "energy_above_hull_meV_per_atom": 75, "magnetic_order": "none"}, "notes_on_the_results": {"notes": ["The remaining notes are on the crystal's structure and ground state.", "The crystal's relaxation moved far from the starting structure."]}, "run_times": {"this_property": ["Our DFT code, r²SCAN single point with Bader charges (4 atoms, 1,760 k-points): 29 s on 4 vCPUs (AMD EPYC)."]}}